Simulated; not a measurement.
{"formula": "LiCdBO3", "space_group": "P-6", "property": "refractive index and optical absorption", "method": {"name": "r²SCAN by independent particles, moved to HSE06's gap, without excitons, local fields, phonons or spin–orbit coupling", "program": "dft", "known_error": "In our tests on 54 crystals with direct gaps over 1.2 eV, it missed the refractive index measured below the gap by 3% on average, while Abbe numbers were about a quarter too high, and absorption near the edge was often only half the measured."}, "notes": ["The onsets share the error of HSE06's gap. In our tests on 31 oxides and halides of Zn, Cd, Ga, In, Ge, Sn or Sb, HSE06's gap was nearly always narrower than the measured one, by 0.55 eV on average.", "The remaining notes are on the crystal's structure and ground state.", "The gap in r²SCAN is typically 20 to 30% too narrow, by our tests."], "values": {"refractive_index_at_long_wavelengths": 1.74, "electronic_permittivity": 3.02, "refractive_index_at_589_nm": 1.76, "refractive_index_at_589_nm_by_polarisation": {"across c": 1.78, "along c": 1.72}, "birefringence_at_long_wavelengths": 0.055, "birefringence_at_589_nm": 0.061, "abbe_number": 46, "onset_of_direct_absorption_at_1_per_μm_eV": 4.99, "onset_above_band_gap_eV": 1.1, "onset_of_direct_absorption_at_10_per_μm_eV": 5.98, "direct_absorption_at_589_nm_per_μm": 0, "efficiency_of_an_ideal_solar_cell_0.5_μm_thick_by_direct_absorption_percent": 0.0}, "structure": {"cell": {"a": 8.312, "c": 3.255}, "sites": [["Li", "3j", 0.3832, 0.0413, 0], ["Cd", "3k", 0.0302, 0.7027, 0.5], ["B", "1a", 0, 0, 0], ["B", "1c", "1/3", "2/3", 0], ["B", "1f", "2/3", "1/3", 0.5], ["O", "3j", 0.1915, 0.1055, 0], ["O", "3j", 0.2276, 0.4755, 0], ["O", "3k", 0.5402, 0.1446, 0.5]], "relaxed_in": "r²SCAN", "starting_structure": "a measured one from the Crystallography Open Database"}, "ground_state": {"method": "r²SCAN", "program": "dft", "energy_above_hull_meV_per_atom": 0, "magnetic_order": "none"}, "notes_on_the_results": {"notes": ["Every transition is moved up by 1.15 eV, which makes the least direct gap 4.19 eV, as in HSE06. The band gap in HSE06 is 3.89 eV, and without phonons nothing is absorbed between the two.", "The transition across r²SCAN's least direct gap, at Γ, is forbidden or nearly so: its Kane energy 2|p|²/m is under 0.01 eV. The first transition at that point whose mean Kane energy is 1 eV or more lies 0.79 eV higher.", "Direct absorption that is under 1 per μm, but can still matter in a thick piece, begins at the least direct gap of 4.19 eV.", "Some polarisation reaches 1 per μm at 4.98 eV, and at 5.51 eV all of them do, a spread of 0.54 eV. By axis, it is first reached at 4.98 eV across c and 5.51 eV along c.", "Up to 11 eV, the mean ε₂, smoothed, has peaks of 2.6 at 8.8 eV and 3.3 at 9.9 eV."]}, "run_times": {"this_property": ["HSE06 single point with band energies (18 atoms, 63 k-points, bands at 4 k-points): 35 s on 16 vCPUs (AMD EPYC).", "r²SCAN single point with independent-particle optics, 2 runs (18 atoms, 144 k-points): 18 s (1 k-point for the optics, 27 empty bands) and 6.7 min (47 empty bands) on 4 vCPUs (AMD EPYC).", "Together these used 37 vCPU-minutes."]}}